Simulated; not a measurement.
{"property": "core-level binding energies and their shifts (XPS)", "surface": "bare TiN(100)", "species": "Pt(MeCp)Me3 (trimethyl(methylcyclopentadienyl)platinum), adsorbed whole. Its Pt is bonded to 1 Ti of the surface. Within the adsorbate 4 Pt–C bonds opened.", "structure_from": "r²SCAN+rVV10 in our DFT code relaxed it, after a search with a learned potential. It's the lowest structure found in which the adsorbate stays whole, and its reactions, which may lead lower, weren't searched for. In that functional it lies at -2.23 eV from the clean slab and the free adsorbate.", "series": ["Core levels after adsorption of Pt(MeCp)Me3 on the metals, nitrides and oxides that meet in selective deposition, changing the surface"], "slab": "The slab was cut from the bulk crystal, with 4 atomic layers. The lowest 2 are held at the bulk's places. Here its cell has 52 Ti, 52 N, Pt, 9 C and 16 H in all, on 1.16 nm², which makes 0.86 of the added species per nm².", "definition": "A binding energy is the energy that takes one electron out of that atom's core shell, with the other electrons relaxed and the nuclei held, as in the main line of an X-ray photoelectron spectrum (XPS). It counts from the Fermi level. For a shift from a gas, the clean face's work function is added. A shift is this line less the other, so that a positive one is a higher binding energy. Its initial-state part is the change in the depth of the shell's Kohn–Sham level without a hole, and its final-state part is the rest, which is negative where the hole is better screened. Satellites, multiplets and vibrations are left out.", "method": "Plane-wave PAW DFT in VASP 6.6.1, in r²SCAN, RPBE and PBEsol, all on that one structure, with a cutoff of 450 eV, real-space projectors, Gaussian smearing of 0.15 eV, a Γ-centred 3×3 mesh, and the Coulomb kernel cut off across the vacuum. The PAW files are Ti_sv, N_GW, Pt, C and H. Each energy is the difference of two self-consistent total energies, with and without the hole (ΔSCF). The hole is spherical and has no spin, and the rest of the core is frozen. The runs have no spin. The electron goes to the Fermi level. Our own classical correction, for a charge and its mirror image with the calculated dipole, takes out the repulsion of the hole's periodic images. Charges are Bader's, from critic2, and count the hole's own. They're only a rough guide to a shift, since a hole makes its atom's basin swell, and the border between two atoms of one element moves easily. So a species' gain of Bader electrons overstates what the hole draws from the slab, most of all where its atom is bonded to the surface. A bond here is a distance within about 0.4 Å of the sum of two covalent radii.", "scale": "The calculation gives only differences, so each functional is made to match one measured line of each element, which no shift depends on: Pt 4f7/2 at 71.07 eV from the Fermi level in platinum (as given by NIST Technical Note 1289); C 1s at 290.84 eV in CH4 gas (as given by Wang and Chong, 2025); Ti 2p3/2 at 453.8 eV from the Fermi level in titanium (as given by the X-Ray Data Booklet); N 1s at 405.52 eV in NH3 gas (as given by Jana and Herbert, 2023).", "known_errors": "Our lab check was on faces of metals, clean and with atoms or small molecules. r²SCAN missed 19 measured shifts of the substrate's own top atoms by 0.07 eV on average, or 20% of their mean size (RPBE by 0.06 eV and PBEsol by 0.06 eV), and by 0.1 at most, and had the right sign in 15 of the 15 of 0.2 eV or more. It missed 34 binding energies by 0.20 eV on average, or 0.05% (RPBE by 0.26 eV and PBEsol by 0.27 eV), and by 0.7 at most. In a change of those from one species or surface to another it missed by 0.29 eV, or 23% of the changes' mean size. That met our own marks. It had no case like this one, with such a species on this sort of substrate, so these values' errors may be larger. A transition metal's own line in a compound is less sure: r²SCAN missed 6 measured shifts of Ti, Cr, Fe and Co between gases by 0.45 eV on average, or 18% (HSE06 by 0.30 eV). The scale of Pt and Ti is set in a metallic crystal, and carries over to other materials less well. On such scales r²SCAN's binding energies of gases were off from measurements by -0.1 to +0.1 eV for Sn, -1.2 to -0.3 eV for Ti, -1.1 to -0.3 eV for Cr, +0.3 to +0.4 eV for Fe and +0.2 to +0.9 eV for Co (at most 0.3%), and no other element was tested. A distance between such a line and another element's has that error too, and shifts between like compounds should be surer. On the molecules by which we chose the PAW files, r²SCAN's shifts differed on average from those of all-electron PySCF, whose whole core relaxes, by 0.03 eV for Pt (2%; 3 molecules; 0.05 eV in the final-state part alone), 0.05 eV for C (1%; 10 molecules; 0.03 eV in the final-state part alone), 0.09 eV for Ti (3%; 3 molecules; 0.10 eV in the final-state part alone) and 0.04 eV for N (1%; 8 molecules; 0.02 eV in the final-state part alone). In tests on Al, Cu or Ru, a line moved by 0.02 eV on average and 0.07 at most with the holes twice as far apart, at the same coverage (6 holes, in PBEsol); by 0.01 eV on average and 0.02 at most with a finer k-mesh (6 holes, in PBEsol); by 0.04 eV on average and 0.14 at most with a cutoff of 600 eV and exact projectors (6 holes, in r²SCAN). At the top of a tall species the holes' distance moved one by 0.11 eV. No thicker slab of a metal was tested. No shift of a surface species from a free molecule was checked against measurements, and such a one also has the error of the face's vacuum level. The lines are for this coverage, and include the field of the species in the other cells. In three PBEsol tests outside metals, a quarter of the coverage moved a line by 0.14 to 0.37 eV, or 14 to 27% of the species' change to the vacuum level. A line also depends on its structure: bonds 0.02 Å shorter moved one molecule's Hf 4f by 0.22 eV.", "doubts_on_the_structure": ["It counts as whole, but has 4 Pt–C bonds stretched by over 18%, and so has gone part of the way to a reaction."], "substrate": {"about": "Its own lines are of a hole in a supercell of 128 atoms of the bulk crystal, at the slab's calculated lattice. The scales' crystals have lattices of their own, so even a pure metal's line can differ a little from the one that sets its scale.", "binding_energy_eV": {"Ti 2p3/2": {"r²SCAN": 454.73, "RPBE": 454.75, "PBEsol": 454.76}, "N 1s": {"r²SCAN": 397.22, "RPBE": 397.22, "PBEsol": 397.43}}, "clean_face's_work_function_eV": {"r²SCAN": 2.71, "RPBE": 2.63, "PBEsol": 2.91}, "work_function_with_the_species_in_r²SCAN_eV": 3.41}, "lines": [{"line": "Pt 4f7/2", "atom": "Pt1", "which_is": "Pt in Pt(MeCp)Me3, bonded to 4 C, and to Ti of the surface", "atoms_like_it_with_itself": 1, "bond_lengths_ang": {"C": [2.08, 2.12, 2.12, 2.19], "surface Ti": [2.4]}, "height_over_the_clean_face's_outermost_heavy_atom_ang": 2.6, "binding_energy_eV": {"r²SCAN": 72.81, "RPBE": 72.56, "PBEsol": 72.44}, "shifts": [{"from": "free Pt(MeCp)Me3's Pt bonded to 8 C", "eV": {"r²SCAN": -3.47, "RPBE": -3.54, "PBEsol": -3.36}, "initial-state_part_in_r²SCAN_eV": -1.3, "final-state_part_in_r²SCAN_eV": -2.17}], "in_r²SCAN": {"bader_charge_without_and_with_the_hole_e": [0.18, 0.24], "species'_gain_of_bader_electrons_with_the_hole": 0.58, "correction_for_the_hole's_images_already_included_eV": -0.03}}, {"line": "C 1s", "atom": "C2", "which_is": "C in Pt(MeCp)Me3, bonded to 3 H and Pt", "atoms_like_it_with_itself": 3, "bond_lengths_ang": {"H": [1.1, 1.1, 1.11], "Pt": [2.12]}, "height_over_the_clean_face's_outermost_heavy_atom_ang": 2.7, "binding_energy_eV": {"r²SCAN": 283.97, "RPBE": 283.94, "PBEsol": 283.94}, "shifts": [{"from": "free Pt(MeCp)Me3's C bonded to 3 H and Pt", "eV": {"r²SCAN": -2.6, "RPBE": -2.69, "PBEsol": -2.54}, "initial-state_part_in_r²SCAN_eV": -0.83, "final-state_part_in_r²SCAN_eV": -1.77}], "in_r²SCAN": {"bader_charge_without_and_with_the_hole_e": [-0.16, -1.04], "species'_gain_of_bader_electrons_with_the_hole": 0.46, "range_of_the_like_atoms'_initial-state_shifts_from_this_one_eV": [-0.18, 0.28], "correction_for_the_hole's_images_already_included_eV": -0.05}}, {"line": "C 1s", "atom": "C3", "which_is": "C in Pt(MeCp)Me3, bonded to H, 2 C and Pt", "atoms_like_it_with_itself": 1, "bond_lengths_ang": {"H": [1.1], "C": [1.46, 1.47], "Pt": [2.19]}, "height_over_the_clean_face's_outermost_heavy_atom_ang": 3.2, "binding_energy_eV": {"r²SCAN": 284.38, "RPBE": 284.35, "PBEsol": 284.42}, "shifts": [{"from": "free Pt(MeCp)Me3's C bonded to H, 2 C and Pt (the one at 290.20 eV in r²SCAN, 1.41, 1.43 and 2.33 Å from its heavy neighbours)", "eV": {"r²SCAN": -3.11, "RPBE": -3.15, "PBEsol": -2.99}, "initial-state_part_in_r²SCAN_eV": -1.47, "final-state_part_in_r²SCAN_eV": -1.64}], "in_r²SCAN": {"bader_charge_without_and_with_the_hole_e": [-0.12, -1.09], "species'_gain_of_bader_electrons_with_the_hole": 0.54, "correction_for_the_hole's_images_already_included_eV": -0.06}}, {"line": "C 1s", "atom": "C4", "which_is": "C in Pt(MeCp)Me3, bonded to 3 H and C", "atoms_like_it_with_itself": 1, "bond_lengths_ang": {"H": [1.1, 1.1, 1.1], "C": [1.49]}, "height_over_the_clean_face's_outermost_heavy_atom_ang": 2.6, "binding_energy_eV": {"r²SCAN": 285.8, "RPBE": 285.7, "PBEsol": 285.62}, "shifts": [{"from": "free Pt(MeCp)Me3's C bonded to 3 H and C", "eV": {"r²SCAN": -2.3, "RPBE": -2.41, "PBEsol": -2.28}, "initial-state_part_in_r²SCAN_eV": -0.34, "final-state_part_in_r²SCAN_eV": -1.96}], "in_r²SCAN": {"bader_charge_without_and_with_the_hole_e": [-0.03, -1.16], "species'_gain_of_bader_electrons_with_the_hole": 0.43, "correction_for_the_hole's_images_already_included_eV": -0.05}}, {"line": "C 1s", "atom": "C5", "which_is": "C in Pt(MeCp)Me3, bonded to 3 C", "atoms_like_it_with_itself": 1, "bond_lengths_ang": {"C": [1.37, 1.45, 1.49]}, "height_over_the_clean_face's_outermost_heavy_atom_ang": 2.6, "binding_energy_eV": {"r²SCAN": 284.82, "RPBE": 284.72, "PBEsol": 284.83}, "shifts": [{"from": "free Pt(MeCp)Me3's C bonded to 3 C and Pt", "eV": {"r²SCAN": -3.0, "RPBE": -3.1, "PBEsol": -2.95}, "initial-state_part_in_r²SCAN_eV": -1.17, "final-state_part_in_r²SCAN_eV": -1.83}], "in_r²SCAN": {"bader_charge_without_and_with_the_hole_e": [0.0, -1.23], "species'_gain_of_bader_electrons_with_the_hole": 0.66, "correction_for_the_hole's_images_already_included_eV": -0.02}}, {"line": "C 1s", "atom": "C6", "which_is": "C in Pt(MeCp)Me3, bonded to H and 2 C", "atoms_like_it_with_itself": 3, "bond_lengths_ang": {"H": [1.09], "C": [1.37, 1.45]}, "height_over_the_clean_face's_outermost_heavy_atom_ang": 2.8, "binding_energy_eV": {"r²SCAN": 284.51, "RPBE": 284.42, "PBEsol": 284.47}, "shifts": [{"from": "free Pt(MeCp)Me3's C bonded to H, 2 C and Pt (the one at 289.97 eV in r²SCAN, 1.43, 1.43 and 2.33 Å from its heavy neighbours)", "eV": {"r²SCAN": -2.75, "RPBE": -2.86, "PBEsol": -2.72}, "initial-state_part_in_r²SCAN_eV": -1.1, "final-state_part_in_r²SCAN_eV": -1.65}], "in_r²SCAN": {"bader_charge_without_and_with_the_hole_e": [-0.22, -1.31], "species'_gain_of_bader_electrons_with_the_hole": 0.59, "range_of_the_like_atoms'_initial-state_shifts_from_this_one_eV": [-0.03, 0.06], "correction_for_the_hole's_images_already_included_eV": -0.03}}, {"line": "Ti 2p3/2", "atom": "Ti7", "which_is": "surface Ti bonded to 5 N, and to Pt of the species", "atoms_like_it_with_itself": 1, "bond_lengths_ang": {"N": [2.12, 2.13, 2.14, 2.14, 2.29], "species Pt": [2.4]}, "height_over_the_clean_face's_outermost_heavy_atom_ang": 0.2, "binding_energy_eV": {"r²SCAN": 455.44, "RPBE": 455.36, "PBEsol": 455.36}, "shifts": [{"from": "the substrate's own line", "eV": {"r²SCAN": 0.72, "RPBE": 0.61, "PBEsol": 0.6}, "initial-state_part_in_r²SCAN_eV": 0.61, "final-state_part_in_r²SCAN_eV": 0.11}], "in_r²SCAN": {"bader_charge_without_and_with_the_hole_e": [1.89, 1.52], "correction_for_the_hole's_images_already_included_eV": 0.0}}], "agreement_of_the_functionals": {"shifts_whose_sign_they_agree_on": 7, "shifts_whose_sign_they_disagree_on": 0, "their_mean_span": "0.15 eV, or 6% of the shifts' mean size"}, "clean_face's_top_atoms'_binding_energies_in_r²SCAN_eV": ["Ti bonded to 5 N, 0.2 Å deep: 454.80", "Ti bonded to 6 N, 2.2 Å deep: 454.55"], "structure": {"about": "In Å, with z along the outward normal. The atoms with lines are numbered, and the rest of the species and the slab's nearest atoms follow.", "cell_ang": [[10.77, 0.0, 0.0], [0.0, 10.77, 0.0], [0.0, 0.0, 21.0]], "atoms": ["Pt1 0.00 0.00 0.00", "C2 -1.40 1.58 0.17", "C3 -1.56 -1.41 0.60", "C4 -3.23 -4.73 0.05", "C5 -2.81 -3.30 0.08", "C6 -3.71 -2.18 0.21", "Ti7 0.00 -0.36 -2.38", "C -1.53 -2.84 0.26", "C -2.98 -1.07 0.54", "H -4.80 -2.24 0.15", "H -3.50 -5.07 1.06", "H -2.42 -5.39 -0.29", "H -4.14 -4.90 -0.54", "H -0.66 -3.47 0.36", "H -1.16 -1.24 1.62", "H -3.39 -0.10 0.77", "C 1.51 -1.47 0.20", "H 1.83 -1.51 1.25", "H 2.43 -1.20 -0.35", "H 1.22 -2.49 -0.08", "H -1.74 1.66 1.21", "H -2.35 1.46 -0.39", "H -0.97 2.55 -0.11", "C 1.49 1.45 0.02", "H 1.56 1.80 1.06", "H 2.49 1.09 -0.26", "H 1.25 2.39 -0.52", "N -2.07 -0.79 -2.61", "N -0.41 1.71 -2.68", "N 0.41 -2.45 -2.61", "N 2.08 0.04 -2.66", "Ti 1.66 2.11 -2.68", "N 0.00 -0.38 -4.67", "Ti -2.48 1.29 -2.69", "Ti -3.31 -5.35 -2.71", "Ti 2.47 -2.03 -2.68", "N -5.39 -5.76 -2.58", "N -1.24 5.83 -2.58", "N -3.74 -3.29 -2.65", "N 1.24 4.18 -2.57", "Ti -0.83 3.77 -2.72", "Ti -1.65 -2.87 -2.63", "N -2.90 -7.42 -2.59", "N 3.74 2.52 -2.58", "Ti 4.96 -3.68 -2.73", "Ti -6.61 0.45 -2.72", "Ti -4.13 -1.21 -2.66", "N 4.56 -1.62 -2.57", "Ti -2.05 -0.80 -4.71", "Ti -0.41 1.66 -4.74", "Ti 0.40 -2.42 -4.71"]}, "run_times": ["the ground state of a slab in VASP, in PBEsol and then RPBE and then r²SCAN (130 atoms): 3,946 s on 16 vCPUs (AMD EPYC).", "a core hole of a slab in VASP, in PBEsol and then RPBE and then r²SCAN, 7 runs (130 atoms): 2,749 to 6,646 s each on 16 vCPUs (AMD EPYC, Intel Xeon)."]}